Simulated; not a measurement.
{"formula": "Sc2HfZn2", "space_group": "Cmcm", "property": "orbital make-up of the electronic states", "method": {"name": "r²SCAN, with Löwdin's projections of the states", "program": "our DFT code", "known_error": "In our tests on 61 crystals, our DFT code and VASP agreed within 0.05 eV on a centre and 1 point on a share nine times in ten, but another choice of orbitals often changes a share by 10 to 60% of itself, and typically moves a centre by 0.1 eV, or by 0.3 for an early metal's d and 0.7 for a metal's p."}, "notes": ["Our DFT code projects the states on free atoms' orbitals, made orthogonal by Löwdin's method, and our own script averages over energy, so counts and shares are approximate.", "A shell's centre is the mean energy of the middle 80% of its filled states, over all its element's atoms, and its marks are the means around their 10% and 90% points. Its count includes its share of the bonds, so a formally empty shell has one too.", "In our tests against measurement (in arXiv:1505.05245 and arXiv:2007.11150), r²SCAN put the d states of Zn and Cd 1.6 to 3.2 eV too high.", "Energies are from the Fermi level, and states are counted down to −17 eV. A shell may have gaps between its marks, so its centre is a mean and needn't be a level. Weight in a distant band can pull a mark far out, and the centre too.", "Densities of states are of both spins, and are converged to about 5%, except beside narrow peaks and in dips. Those at the Fermi level are averaged over about 0.1 eV, so beside a steep edge they take in its tail.", "The rest of the states lies in shells that aren't named, such as most elements' outer s, or in no orbital, as between the atoms. Most metals' empty p shells aren't projected on, so their neighbours' counts and shares take in part of that weight.", "The d shell of Sc is wide enough to take in part of the neighbours' states, so its weight in the filled states and at the Fermi level can be too high.", "These states are calculated without spin–orbit coupling, which would split Hf 5d."], "values": {"filled_shells": {"Sc 3d": {"electrons_per_atom": 2.1, "centre_eV": -1.36, "lower_mark_eV": -4.1, "upper_mark_eV": -0.2}, "Hf 5d": {"electrons_per_atom": 3.4, "centre_eV": -1.59, "lower_mark_eV": -4.6, "upper_mark_eV": -0.3}, "Zn 3d": {"electrons_per_atom": 9.9, "centre_eV": -7.25, "lower_mark_eV": -7.4, "upper_mark_eV": -7.1}}, "states_at_the_fermi_level_per_eV_per_atom": 0.92, "mean_states_per_eV_per_atom_in_ranges_from_the_fermi_level": {"−1.5 to 0 eV": 0.78, "−0.3 to 0 eV": 0.72, "0 to 0.3 eV": 0.85, "0 to 1.5 eV": 0.83}, "shares_at_the_fermi_level_percent": {"Sc 3d": 52, "Hf 5d": 27, "Zn 3d": 1, "the rest": 20}, "states_at_the_fermi_level_per_eV_per_atom_of_its_element": {"Sc 3d": 1.19, "Hf 5d": 1.25, "Zn 3d": 0.026}}, "structure": {"cell": {"a": 3.325, "b": 24.379, "c": 4.725}, "sites": [["Sc", "4c", 0, 0.0462, 0.25], ["Sc", "4c", 0, 0.2362, 0.25], ["Hf", "4c", 0, 0.8524, 0.25], ["Zn", "4c", 0, 0.4492, 0.25], ["Zn", "4c", 0, 0.6419, 0.25]], "relaxed_in": "r²SCAN", "starting_structure": "a calculated one from the Alexandria database"}, "ground_state": {"method": "r²SCAN", "program": "our DFT code", "energy_above_hull_meV_per_atom": 83, "magnetic_order": "none"}, "notes_on_the_results": {"notes": ["Within 1.5 eV of the Fermi level the density of states, per eV and atom and averaged over about 0.1 eV, is highest (1.48) at +1.40 eV. Within 1.5 eV of the Fermi level it is lowest (0.43) at +0.75 eV."]}, "run_times": {"this_property": ["Our DFT code, r²SCAN single point with density of states (10 atoms, 968 k-points, 5,600-point k-mesh for the density of states): 2.0 min on 16 vCPUs (Intel Xeon)."]}}